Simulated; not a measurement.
{"formula": "YScRuPd", "space_group": "F-43m", "property": "orbital make-up of the electronic states", "method": {"name": "r²SCAN, with Löwdin's projections of the states", "program": "our DFT code", "known_error": "In our tests on 61 crystals, our DFT code and VASP agreed within 0.05 eV on a centre and 1 point on a share nine times in ten, but another choice of orbitals often changes a share by 10 to 60% of itself, and typically moves a centre by 0.1 eV, or by 0.3 for an early metal's d and 0.7 for a metal's p."}, "notes": ["Our DFT code projects the states on free atoms' orbitals, made orthogonal by Löwdin's method, and our own script averages over energy, so counts and shares are approximate.", "A shell's centre is the mean energy of the middle 80% of its filled states, over all its element's atoms, and its marks are the means around their 10% and 90% points. Its count includes its share of the bonds, so a formally empty shell has one too.", "Energies are from the Fermi level, and states are counted down to −12 eV, or −17 for Y 4d and Sc 3d. A shell may have gaps between its marks, so its centre is a mean and needn't be a level. Weight in a distant band can pull a mark far out, and the centre too.", "Densities of states are of both spins, and are converged to about 5%, except beside narrow peaks and in dips. Those at the Fermi level are averaged over about 0.1 eV, so beside a steep edge they take in its tail.", "The rest of the states lies in shells that aren't named, such as most elements' outer s, or in no orbital, as between the atoms. Most metals' empty p shells aren't projected on, so their neighbours' counts and shares take in part of that weight.", "The d shells of Y and Sc are wide enough to take in part of the neighbours' states, so their weight in the filled states and at the Fermi level can be too high."], "structure": {"cell": {"a": 6.681}, "sites": [["Y", "4a", 0, 0, 0], ["Sc", "4b", 0.5, 0.5, 0.5], ["Ru", "4c", 0.25, 0.25, 0.25], ["Pd", "4d", 0.75, 0.75, 0.75]], "relaxed_in": "r²SCAN", "starting_structure": "a calculated one from the Alexandria database"}, "values": {"filled_shells": {"Y 4d": {"electrons_per_atom": 2.1, "centre_eV": -2.43, "lower_mark_eV": -4.1, "upper_mark_eV": -0.6}, "Sc 3d": {"electrons_per_atom": 1.7, "centre_eV": -2.04, "lower_mark_eV": -3.9, "upper_mark_eV": -0.5}, "Ru 4d": {"electrons_per_atom": 7.6, "centre_eV": -1.73, "lower_mark_eV": -3.2, "upper_mark_eV": -1.1}, "Pd 4d": {"electrons_per_atom": 9.2, "centre_eV": -3.63, "lower_mark_eV": -4.2, "upper_mark_eV": -2.3}}, "states_at_the_fermi_level_per_eV_per_atom": 0.37, "mean_states_per_eV_per_atom_in_ranges_from_the_fermi_level": {"−1.5 to 0 eV": 0.78, "−0.3 to 0 eV": 0.42, "0 to 0.3 eV": 0.33, "0 to 1.5 eV": 0.61}, "shares_at_the_fermi_level_percent": {"Sc 3d": 22, "Y 4d": 22, "Ru 4d": 20, "Pd 4d": 15, "the rest": 21}, "states_at_the_fermi_level_per_eV_per_atom_of_its_element": {"Y 4d": 0.32, "Sc 3d": 0.32, "Ru 4d": 0.29, "Pd 4d": 0.22}}, "ground_state": {"method": "r²SCAN", "program": "our DFT code", "energy_above_hull_meV_per_atom": 83, "magnetic_order": "none"}, "notes_on_the_results": {"notes": ["Within 1.5 eV of the Fermi level the density of states, per eV and atom and averaged over about 0.1 eV, is highest (3.31) at the lower end of that range. Within 1.5 eV of the Fermi level it is lowest (0.31) at +0.15 eV."]}, "run_times": {"this_property": ["Our DFT code, r²SCAN single point with density of states (4 atoms, 9×9×9 k-mesh, 17×17×17 k-mesh for the density of states): 10 s on 4 vCPUs (AMD EPYC)."]}}